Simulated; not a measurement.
{"formula": "Ti5AgSb3", "space_group": "P6_3/mcm", "property": "magnetic moments under pressure", "method": {"name": "r²SCAN, from cells of slightly less and more volume with the shape and atoms relaxed, at 0 K", "program": "dft", "known_error": "In our tests of r²SCAN on three strongly magnetic metals, the net moment's fall with pressure was within 12% of the measured one in two of them, but three times too small in YFe₂, and in 29 crystals whose d ln m/d ln V was 1 or more, another meta-GGA found no magnetic order in half, and typically differed by a factor of two in the rest."}, "notes": ["The values leave out spin–orbit coupling."], "caution": "The crystal's structure or ground state is in some doubt; see the notes after the results.", "values": {"log_moment_slope_with_log_volume": 6.49, "hydrostatic_bulk_modulus_GPa": 114}, "structure": {"cell": {"a": 8.253, "c": 5.588}, "sites": [["Ti", "4d", "1/3", "2/3", 0], ["Ti", "6g", 0.2863, 0, 0.25], ["Ag", "2b", 0, 0, 0], ["Sb", "6g", 0.623, 0, 0.25]], "relaxed_in": "r²SCAN", "starting_structure": "a guess, made by putting other elements into another crystal's structure, and relaxing or resizing it with learned potentials"}, "ground_state": {"method": "r²SCAN", "program": "dft", "energy_above_hull_meV_per_atom": 24, "magnetic_order": "ferrimagnetic", "kind_of_order_is_decided_in_this_method": false}, "notes_on_the_results": {"notes": ["With 2% less and more volume (steps of 0.02 in ln V), and the shape and atoms relaxed, in the same magnetic order, the pressure changes by +2.37 and −2.20 GPa, which is a bulk modulus of 114 GPa. Each 1% of volume changes a by 0.32% and c by 0.36%.", "The integral of the spin density's size, which is 0.29 μB per atom, changes by −14.87% when squeezed and by +11.08% when stretched, so d ln m/d ln V is 6.49. The net moment changes by −0.101 and +0.044 μB per formula unit.", "The remaining notes are on the crystal's structure and ground state.", "The magnetic order is undecided, since the lowest states are too close to rank with confidence. Only some starts reach its moments, and DFT often gives such a metal moments that the real one lacks, so this one's may not be real.", "In its magnetic order, a distortion shifts atoms by up to 0.01 Å, which is averaged out in the structure that is given."]}, "run_times": {"this_property": ["r²SCAN relaxation in a fixed cell, 6 runs (18 atoms, 288 k-points, spin-polarised): from 34 s (2 steps) to 95 s (3 steps) on 16 vCPUs, summing to 5.4 min."]}}